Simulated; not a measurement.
{"material": "amorphous Si₆₅La₂₉Al₆ oxide", "family": "silicate, aluminate and oxynitride glasses", "design": {"Al": 6, "Mg": 0, "Sr": 0, "La": 29, "Y": 0, "Sc": 0, "Ta": 0, "Ti": 0, "nitrogen": 0}, "nominal_atomic_percent": {"Si": 23.01, "La": 10.27, "Al": 2.12, "O": 64.6}, "method": "A learned potential (a NEP fitted to r²SCAN) cooled 16 melts of about 401 atoms from 3850 K at 7 K/ps in LAMMPS. Anions were kept from pairing in the melts, and any percentage of N in the name is of the anions. The densities and neighbours are the potential's, at 300 K, over the 16 that stayed amorphous. The mean coordination counts the anions around a cation, which lie within 2.4 Å of Al, 3.2 Å of La and 2.1 Å of Si. The neighbours are counted in the same way. The rest are means over small cells, which the potential quenched faster. r²SCAN in the DFT code relaxed the atoms without spin, in a cell whose volume the potential had set, and HSE06 was run on the result. A gap lies between a cell's highest filled and lowest empty levels at Γ, so tail and defect states count. The formation energy is from the elements' crystals and O₂ and N₂ molecules, with no correction. The quench is many orders of magnitude faster than any real melt's, and the glass has no hydrogen or pores, so a deposited film may be denser or lighter. This composition may crystallise or unmix when it is really melted.", "check_against_measurements": {"summary": "This method's density was compared with 56 measurements on bulk silicate, aluminate and oxynitride glasses, of which 23 were new after the potential's last refit. It was 4% low on average and 11% low at worst, in the only glass with Ta, and a change between two glasses was off by 3.7% (root mean square). Only one glass had Ti, and every one with nitrogen also had Mg, Sr, Sc, Y or La. The number density is the same quantity over the known mean mass, so it has the same errors. No deposited film was compared, and nor was any gap, formation energy or coordination number.", "properties": {"density": {"bar": "met", "least_change_taken_as_resolved": "8%"}, "number density": {"bar": "met", "least_change_taken_as_resolved": "8%"}}}, "density_g_per_cm3": {"mean": 3.521, "standard_error": 0.015}, "atoms_per_nm3": {"mean": 67.013, "standard_error": 0.271}, "mean_coordination": {"mean": 4.856, "standard_error": 0.017}, "formation_energy_ev_per_atom": {"mean": -3.174, "standard_error": 0.009}, "r2scan_gap_ev": {"mean": 4.669, "standard_error": 0.113}, "hse06_gap_ev": {"mean": 5.949, "standard_error": 0.113}, "each_glass_density_g_per_cm3": [3.565, 3.491, 3.549, 3.517, 3.525, 3.568, 3.482, 3.535, 3.575, 3.605, 3.517, 3.52, 3.401, 3.597, 3.466, 3.417], "neighbours": {"Al": {"O": {"number": 4.088, "distance_angstrom": 1.771}}, "La": {"O": {"number": 6.926, "distance_angstrom": 2.57}}, "Si": {"O": {"number": 4.002, "distance_angstrom": 1.631}}}, "small_cells": {"asked": 6, "relaxed": 6, "with_hse06": 6, "whose_relaxation_ended_early": 0, "with_crystalline_order": 0}, "run_times": ["a learned potential's quench at 7 K/ps in LAMMPS, 4 melts to a run, 4 runs (401 atoms): 2,984 to 4,747 s each on 4 vCPUs (AMD EPYC).", "a learned potential's quench of 6 small cells in LAMMPS (79 atoms): 210 s on 4 vCPUs (AMD EPYC).", "r²SCAN relaxation, 6 runs (79 to 82 atoms): 27 to 75 s each on 16 vCPUs (AMD EPYC, Intel Xeon).", "r²SCAN single point, 6 runs (79 to 82 atoms): 8 to 18 s each on 16 vCPUs (AMD EPYC, Intel Xeon).", "HSE06 single point, 6 runs (79 to 82 atoms): 19 to 38 s each on 16 vCPUs (AMD EPYC, Intel Xeon)."]}